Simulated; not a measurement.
{"formula": "Ca2Hf7O16", "space_group": "R-3", "property": "point defect", "of": {"defect": "Nb on Hf's site", "site": ["Hf", "3a", 0, 0, 0]}, "method": {"name": "DD-RSH-CAM supercell at one k-point, with the atoms held where r²SCAN left them after a search in PBEsol, and corrected for its size", "program": "VASP 6.6.1, with our DFT code for the band gap and the permittivities, and pydefect 0.10.1 for the correction", "known_error": "Seventeen donors' levels were 0.19 eV from measured ones on average, but the six deeper than 0.1 eV were 0.4 off and the worst 1.7."}, "notes": ["Where Nb has a partly filled d or f shell, its levels are less sure, since its structures and spins come from semilocal functionals, and a hybrid too can misplace such a shell.", "Each charge's spin was chosen at a k-point that splits degenerate levels, and in PBEsol unless another came close there, so a higher one may be the true one. Only the nearest neighbours are listed, so longer bonds may be left out.", "The remaining notes are on the crystal's structure and ground state.", "The gap in r²SCAN is typically 20 to 30% too narrow, by our tests."], "caution": "Some of these results are doubtful; see the notes after them.", "values": {"host_band_gap_eV": 7.1, "stable_charges": null, "transition_levels": [{"charges": "+1/0", "above_valence_band_eV": 4.55, "below_conduction_band_eV": 2.56}, {"charges": "0/-2", "above_valence_band_eV": null, "below_conduction_band_eV": null}, {"charges": "-2/-3", "above_valence_band_eV": 6.75, "below_conduction_band_eV": 0.35}]}, "structure": {"cell": {"a": 6.327, "c": 26.355}, "sites": [["Ca", "6c", 0, 0, 0.3333], ["Hf", "3a", 0, 0, 0], ["Hf", "18f", 0.0016, 0.3725, 0.8859], ["O", "6c", 0, 0, 0.238], ["O", "6c", 0, 0, 0.4263], ["O", "18f", 0.0076, 0.2882, 0.9596], ["O", "18f", 0.0135, 0.2876, 0.1361]], "relaxed_in": "r²SCAN", "starting_structure": "a calculated one from the Materials Project"}, "ground_state": {"method": "r²SCAN", "program": "our DFT code", "energy_above_hull_meV_per_atom": 3, "magnetic_order": "none"}, "notes_on_the_results": {"notes": ["Charges from +1 to −3 were calculated, in a supercell of 75 atoms whose images lie 9.5 Å apart. There, at one mean-value k-point, away from Γ, VASP relaxed 18 defect structures with PBEsol, and then, with r²SCAN, the best at each charge that the defect held. A relaxation stops, often at its first step in the second functional, once it is predicted to gain under 4 meV more in the first or 8 meV in the second, and that gain is counted. One that runs out of steps may have up to 50 meV left. The size correction (after Kumagai and Oba) uses a static permittivity of 18.3 to 18.9 by axis. Of two sites it is on the one that is lowest at a charge of +1, by 0.39 eV in PBEsol. Its other charges were started only there, and on another site its levels may differ.", "VASP then ran DD-RSH-CAM on five of the defect's structures and on the perfect cell, with the atoms held. Those are the states that were stable in r²SCAN or might become so, with any other spin that lay lowest in PBEsol but that neither of the two could hold, and the hybrid hasn't tested any other charge. The valence-band top is the perfect cell's highest level, moved by r²SCAN's step from its k-point to the true top, and the gap of 7.1 eV is DD-RSH-CAM's by our DFT code. These values leave out spin–orbit coupling, which hardly changes the ground state's gap. DD-RSH-CAM's share of exact exchange falls from 100% at short range to 24% at long range, which is the inverse of the crystal's electronic permittivity, and is half way between at 0.3 Å. Where a band edge is made of d levels whose shell isn't full, DD-RSH-CAM's gap can be far too wide: by 1 to 3 eV in the monoxides from MnO to NiO (Liu et al., 2020, J. Phys.: Condens. Matter 32, 015502). In our tests it is 0.7 eV too wide in TiO₂, whose shell is empty, and in LiCoO₂, whose cobalt has no moment, it is 6.5 eV where HSE06 gives 4.2.", "At a charge of −1 it was run only without spin, between two states that have spin. So a lower state there may have been missed, and the level that skips it isn't settled.", "As the Fermi level rises through the gap, the defect's charge seems to go from +1 to 0, then −2, then −3. (+1/0) lies 4.55 eV above the valence-band top and 2.56 eV below the conduction-band bottom. (0/−2) isn't settled, and came out 5.81 eV above the valence-band top and 1.29 eV below the conduction-band bottom. It takes more than one electron at once (negative U), and there the charge −1 lies 0.35 eV higher. (−2/−3) lies 6.75 eV above the valence-band top and 0.35 eV below the conduction-band bottom.", "Counting from the valence-band top, the study from r²SCAN's energies, in HSE06's gap of 6.0 eV, has (+1/0) at 3.98 eV; (0/−2) at 4.86 eV; (−2/−3) at 5.37 eV. That puts (+1/0) 2.00 eV, (0/−2) 1.12 eV and (−2/−3) 0.60 eV below HSE06's conduction-band bottom.", "At a charge of +1, it has 6 O at 2.02 Å, where Hf had 6 O at 2.09 Å. At a charge of 0, with one unpaired electron and 94% of the atoms' spin on one Nb, it has 6 O at 2.10 Å, where Hf had 6 O at 2.09 Å. At a charge of −2, with one unpaired electron and 86% of the atoms' spin on one Nb, it has 6 O at 2.13 to 2.28 Å, where Hf had 6 O at 2.09 Å, and lies 0.3 Å off the site. At a charge of −3, it has 6 O at 1.99 to 2.09 Å, where Hf had 6 O at 2.09 Å.", "In the study in r²SCAN, the last electron at a charge of −3 is bound hardly more deeply, if at all, than one that traps itself in the perfect crystal, which gains perhaps 1.08 eV with its self-interaction avoided. So it may belong or pass to the host, and that charge may not be stable."]}, "run_times": {"this_property": ["Our DFT code, r²SCAN DFPT permittivity and Born charges with their ground state (25 atoms, 32 k-points, further k-points of its own for the field's response): 31 s on 16 vCPUs (Intel Xeon).", "Our DFT code, RPA@r²SCAN dielectric matrix at one q-point with its ground state (25 atoms, 4 k-points, 1,271 empty bands, 150 eV screening cutoff): 51 s on 16 vCPUs (AMD EPYC).", "Our DFT code, DD-RSH-CAM single point (25 atoms, 25 k-points): 64 s on 16 vCPUs (AMD EPYC).", "Our DFT code, DD-RSH-CAM's screened stand-in single point with band energies (25 atoms, 25 k-points, bands at 2 k-points): 2.2 min on 16 vCPUs (AMD EPYC).", "Our DFT code, r²SCAN single point (25 atoms, 32 k-points): 12 s on 4 vCPUs (Intel Xeon 6975P-C).", "Our DFT code, HSE06 single point with band energies (25 atoms, 25 k-points, bands at 2 k-points): 86 s on 16 vCPUs (AMD EPYC).", "Our DFT code, r²SCAN single point with band energies (25 atoms, 81 k-points, bands at 4 k-points): 24 s on 4 vCPUs (Intel Xeon 6975P-C).", "Our DFT code, r²SCAN DFPT Γ-point phonons, permittivity and Born charges with their ground state (25 atoms, 32 k-points, further k-points of its own for the field's response): 3.0 min on 4 vCPUs (AMD EPYC 9R45).", "pydefect, finite-size charge corrections, 23 runs: 2 to 3 s each on 4 vCPUs (AMD EPYC), summing to 49 s.", "Its runs, timed or not, include those on the perfect crystal, and the semilocal search for the defect's structures."]}}